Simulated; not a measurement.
{"film": "amorphous In–Zn oxide (In:Zn = 2:1)", "defect": "one Cl in place of an O", "series": "Cl atoms in place of O in amorphous In–Zn oxide (In:Zn = 2:1), from site to site", "method": "Plane-wave PAW DFT in our DFT code, at the one k-point (¼, ¼, ¼) and at the film's own fixed lattice. r²SCAN found the structures, with the middle of a smooth cutoff at 330 eV in the searches and then at 540 eV. HSE06, DD-PBE0 and HISS are single points at those structures, at 510 eV. DD-PBE0 has 1/ε∞ = 0.246 of exact exchange, by the film's calculated ε∞, and HISS is a double range-separated hybrid. An even number of electrons was relaxed without spin, and then tested for a lower magnetic state in r²SCAN, but not in the hybrids. \"HSE06, relaxed\" is no single point, but has each structure converged again in HSE06. At each charge DFT relaxed starting structures about the site. Where a first round of those gave a form of the wanted sort, with an even number of electrons, a learned potential proposed more. The lowest form of that sort was taken, which needn't be the lowest in the cell. Where hops were searched, it then settled, step by step, into any lower minimum that it reaches with its charge kept, either over less than 0.2 eV or, if that minimum is no hop away, by a way no higher than its lowest hop. The film wasn't annealed about it. At +1 it's the ion Cl⁻ at the chosen O's site, or within 2.5 Å of it. At −1, r²SCAN searched for a form that traps two further electrons on metals, of which one lies within 4.2 Å of that site or of the ion. Where there is none, or the level (+1/−1) lies over the conduction edge, it's a shallow donor as far as this search shows, and any such trap is at most metastable. Its starts had the ion at or beside its site, so that form and level are for an ion that has had no time to diffuse away. Parting into a neutral vacancy and a distant ion is often lower, and is estimated apart, where both were calculated. That adds the vacancy's formation energy to that of the added ion that is its cell's lowest in r²SCAN, with no interaction or barrier. Charge 0 wasn't searched, since all three traps of one electron that we tested gave it to the band in a larger cell. A formation energy has the Fermi level at the same method's conduction edge, counts Cl from ½Cl₂ and O from ½O₂ at rest, and has Kumagai and Oba's correction for a charge's images. A level (q/q′) is the Fermi level at which those charges' lowest forms tie. Unless they say otherwise, levels are counted from the same method's conduction edge in the perfect cell, with its atoms at rest, so a positive one is in the band. The valence edge is that cell's highest filled level, and a level under it means that the holes would rather be in the band. Two charges' forms may lie at different places, and what is calculated from both then includes the energy of that move. The edges are from a 2×2×2 mesh through Γ. Electrons that spread over more than a quarter of the atoms are the band's, and give no value. Atoms' charges and spins, lengths and harmonic wavenumbers are r²SCAN's, the last with all but the defect's own atoms held. A free energy adds the ideal gases, those atoms' modes and an O₂'s spin states, less the chosen O's three modes for each O of the film that those atoms include or replace, and no other change in the film's vibrations or edges. To see whether the glass itself had relaxed, each of r²SCAN's forms was undone and relaxed, which can miss a gain. A form one hop away wasn't, and may include one. It's the end of a hop that was recorded, and others may end lower. In, Ga and Zn count as bonded to O, F or N within 2.65, 2.35 and 2.5 Å, and to Cl within 0.35 more. Two anions are bonded within 2.1 Å, or 2.3 with Cl. A metal's count of O leaves out an added O₂. Its bond to O is broken or made if it passes that length by 0.15 Å on both sides. Coordinates are in Å from the middle of the defect's anions, or from the O that has most of a lone hole, as are a form's distances to the chosen site and to other forms. The film's change leaves out any atom that is added or taken out, with its bonds.", "film's_making": "The film is modelled by 8 cubic, periodic and stoichiometric cells of 168 atoms, with no surface and no hydrogen of their own. A learned potential cooled each from a melt, at 30 K/ps from 1,900 to 700 K, at no pressure. Most compositions were cooled more slowly, but those like this one then tend to crystallise. r²SCAN relaxed the cells to zero pressure, though a cube keeps a shear stress of about 1 GPa, and aged them: it put a vacancy (neutral, and +2) or a proton at each O, or a hydride beside each metal atom, relaxed, undid that and relaxed again, and kept any form that was over 0.04 eV lower with no O–O or metal–metal bond. A wider search can still find lower ones. A sputtered or ALD film isn't made so, and its structure may differ.", "known_errors": "At 30 sites of ten such defects in three compositions, r²SCAN's search was repeated with up to twice the starts and other random shakes. Of their 55 forms, 51 kept their energy within 0.05 eV. The other four differed by 0.3 to 0.5 eV (20 to 35% of r²SCAN's mean gap), two each way, so a search can miss a lower form. The two that fell were among the five traps beside F or Cl, so the level (+1/−1) may well be too high, there by 0.15 eV. In cells four times as large, relaxed again in r²SCAN at the lower cutoff and with no new search, 55 formation energies moved by 0.13 eV, and 39 levels by 0.12 (root mean squares; both about 9% of that gap). Those of charged added O, of two holes and of two trapped electrons moved by up to 0.5. At the same structures, 16 r²SCAN levels differed in VASP by 0.04 eV, and 47 formation energies by 0.08 (root mean squares; 3 and 6% of that gap). At 15 sites this defect's formation energy at +1 was higher there, by 0.13 eV (9%) on average, for a reason that we haven't traced. From each method's conduction edge, 27 two-electron levels of added O, and of N, F or Cl in an O's place, lay on average 0.60 eV higher in r²SCAN than in the RPA with G₀W₀'s edge, and 0.42 higher in HSE06 (20 and 14% of G₀W₀'s gap). DD-PBE0's and HISS's differed from the RPA's by 2 and 4% of it (root mean squares).", "lab_check": "No energy or level of this defect in an amorphous film was compared with a measurement, so those and their trends with composition are unchecked. In crystals, the enthalpies of making ZnCl₂, GaCl₃ and InCl₃ from their metals' oxides and Cl₂, with O₂ given off, were compared with measured ones, at 298 K and with r²SCAN's harmonic modes. HSE06's were 0.06 eV off for each Cl (a root mean square; 25% of these small enthalpies), within our bar of 0.2 eV, r²SCAN's 28%, DD-PBE0's 24% and HISS's 9%. HSE06's changes between metals were off by 12% of the measured changes, within our bar of 50%. None has dispersion, which would lower these open crystals, so errors may cancel there. HSE06's gap of amorphous InGaZnO₄ is 21% under measured ones, and DD-PBE0's and HISS's are 8 to 9% over.", "cell": {"atoms": "In48 Zn24 O96", "side_Å": 13.08, "film's_density_g/cm³": 6.48}, "site": "cell 8, site 105 (In4), an O that was chosen at random, apart from its cell's others", "that_O_in_the_perfect_film": {"its_metals_(and_how_many_O_each_has)": "In at 2.05 Å (6 O), In at 2.10 Å (6 O), In at 2.20 Å (6 O), In at 2.34 Å (6 O)", "Bader_charge_e": -1.3, "electron's_potential_energy_over_the_mean_at_O_eV": 0.71, "atoms_within_3.5_Å_of_it_xyz": "O 0.00 0.00 0.00; In -0.18 -1.50 -1.39; In -1.24 1.32 1.07; In 1.90 -0.36 1.06; In 0.85 1.61 -1.48; O 0.49 0.78 2.39; O 1.79 -1.91 -0.59; O 2.58 0.92 -0.44; O 0.07 0.13 -2.78; O -0.32 2.76 -0.23; O -2.39 -1.59 -0.73; O -2.08 -0.32 2.19; O 0.12 -2.15 2.38; In -1.90 -2.30 1.25; O -2.90 1.52 -0.38; O -0.52 -3.41 -0.04"}, "cell's_gap_eV": {"r²SCAN": 0.83, "HSE06": 1.89, "DD-PBE0": 2.54, "HISS": 2.77, "HSE06, relaxed": 1.99}, "calculated_static_permittivity_in_the_correction": 14.2, "charges": [{"charge": "+1", "starting_structures": "26", "it_is": "a chloride ion", "its_anions": [{"atom": "Cl", "its_metals_(and_how_many_O_each_has)": "In at 2.58 Å (5 O), In at 2.69 Å (5 O), In at 2.81 Å (5 O), In at 2.83 Å (4 O)", "Bader_charge_e": -0.69}], "from_the_chosen_site_Å": 1.36, "film's_change": {"furthest_move": "O by 1.71 Å", "move_over_0.5_Å": "8 O, 2 In and 1 Zn", "bonds_broken": "5 In–O and 2 Zn–O", "bonds_made": "3 In–O and 2 Zn–O"}, "atoms_within_3.5_Å_xyz": "Cl 0.00 0.00 0.00; In 2.03 -0.56 -1.50; In -0.31 1.96 1.82; In -0.64 -1.91 1.96; In -2.54 0.76 -0.98; O -2.00 2.15 0.41; O 0.63 -1.85 -2.34; O -1.10 0.24 2.85; O -2.30 -1.96 0.88; O 2.86 -1.40 0.19; O 1.68 1.19 -2.53; O 0.58 3.22 0.42; O -2.44 -0.96 -2.11; O 3.18 1.18 -0.03; O 1.51 1.19 2.83; O 0.53 -3.33 0.87", "its_own_atoms'_wavenumbers_cm⁻¹": [271, 175, 154], "formation_energy_eV": {"r²SCAN": 0.63, "HSE06": 0.89, "DD-PBE0": 1.17, "HISS": 1.27, "HSE06, relaxed": 0.89}, "of_which_the_images'_correction_in_r²SCAN_eV": 0.11, "to_add_for_a_free_energy_eV": {"against": "1 bar of Cl₂ and 0.2 bar of O₂"}}, {"charge": "−1", "starting_structures": "45, of which 35 shared their charge with a band, or had no bond to hold it", "it_is": "a chloride ion, with two electrons trapped near it", "its_anions": [{"atom": "Cl", "its_metals_(and_how_many_O_each_has)": "In at 2.56 Å (5 O), In at 2.70 Å (5 O), In at 2.83 Å (4 O), In at 3.00 Å (4 O)", "Bader_charge_e": -0.68}], "trapped_electrons": "weren't traced to particular atoms", "from_the_chosen_site_Å": 1.59, "film's_change": {"furthest_move": "O by 3.38 Å", "move_over_0.5_Å": "7 O, 4 In and 1 Zn", "bonds_broken": "9 In–O and 1 Zn–O", "bonds_made": "4 In–O and 8 Zn–O"}, "atoms_within_3.5_Å_xyz": "Cl 0.00 0.00 0.00; In -0.43 -1.86 1.71; In 2.20 -0.25 -1.55; In -0.28 2.37 1.52; O -0.76 0.82 2.75; In -2.43 1.10 -1.37; O 1.35 1.42 -2.30; O -1.83 2.43 0.06; O 0.90 -1.58 -2.49; O -2.22 -0.71 -2.35; O -1.52 -2.98 0.35; O 3.16 -1.17 0.04; O 1.42 -1.24 2.86", "its_own_atoms'_wavenumbers_cm⁻¹": [244, 204, 127], "trapped_electrons'_Kohn–Sham_level_from_the_conduction_edge_eV": {"HSE06": -1.1, "DD-PBE0": -1.72, "HISS": -1.66, "HSE06, relaxed": -1.1}, "formation_energy_eV": {"r²SCAN": 4.1, "HSE06": 4.1, "DD-PBE0": 3.81, "HISS": 4.11, "HSE06, relaxed": 4.05}, "of_which_the_images'_correction_in_r²SCAN_eV": 0.03, "to_add_for_a_free_energy_eV": {"against": "1 bar of Cl₂ and 0.2 bar of O₂"}}], "between_the_charges'_forms_in_r²SCAN_Å": {"+1 and −1": 0.4}, "levels_from_the_conduction_edge_eV": {"(+1/−1)": {"r²SCAN": 1.73, "HSE06": 1.6, "DD-PBE0": 1.32, "HISS": 1.42, "HSE06, relaxed": 1.58}}, "stablest_of_these_charges_at_the_conduction_edge,_before_any_hop": {"r²SCAN": "+1", "HSE06": "+1", "DD-PBE0": "+1", "HISS": "+1", "HSE06, relaxed": "+1"}, "those_methods_agree_on_it": true, "formation_energy_of_this_site's_bare_vacancy,_before_any_settling_elsewhere,_by_charge_eV": {"+2": {"r²SCAN": 1.18, "HSE06": 1.28, "DD-PBE0": 1.87, "HISS": 2.29, "HSE06, relaxed": 1.35}, "0": {"r²SCAN": 3.08, "HSE06": 2.96, "DD-PBE0": 3.0, "HISS": 3.62, "HSE06, relaxed": 2.9}}, "energy_of_filling_it_from_½Cl₂,_with_electrons_at_the_conduction_edge_eV": {"from charge 0 to +1": {"r²SCAN": -2.45, "HSE06": -2.07, "DD-PBE0": -1.83, "HISS": -2.34, "HSE06, relaxed": -2.01}, "from charge +2 to +1": {"r²SCAN": -0.55, "HSE06": -0.39, "DD-PBE0": -0.7, "HISS": -1.01, "HSE06, relaxed": -0.45}}, "if_it_parts_into_that_vacancy_and_a_distant_ion": {"added_ions_compared_in_this_cell": 1, "formation_energy_of_the_lowest_at_−1_eV": {"r²SCAN": -0.75, "HSE06": -0.56, "DD-PBE0": -0.87, "HISS": -1.13, "HSE06, relaxed": -0.6}, "its_sum_with_the_neutral_vacancy's_eV": {"r²SCAN": 2.33, "HSE06": 2.39, "DD-PBE0": 2.13, "HISS": 2.49, "HSE06, relaxed": 2.3}, "that_sum_over_the_searched_form_at_−1_eV": {"r²SCAN": -1.77, "HSE06": -1.7, "DD-PBE0": -1.67, "HISS": -1.62, "HSE06, relaxed": -1.75}, "level_(+1/−1)_with_that_sum,_from_the_conduction_edge_eV": {"r²SCAN": 0.85, "HSE06": 0.75, "DD-PBE0": 0.48, "HISS": 0.61, "HSE06, relaxed": 0.7}, "note": "The bare vacancy is shallow in r²SCAN, so the band may take its electrons."}, "notes": ["At charge +1, this is the form into which it settled while its hops were searched, 0.07 eV under the first search's lowest in r²SCAN. ", "At charge −1, in r²SCAN, the highest filled level lies within 0.55 eV of the conduction edge, so in a larger cell the band may take its electrons.", "At charge −1, the film doesn't go back once the defect is undone, but in r²SCAN stays 1.23 eV over where it began.", "In r²SCAN, HSE06, DD-PBE0, HISS and relaxed HSE06 it's a shallow donor here, unless the ion can leave its site behind, and this form at −1 is at most metastable."], "note_on_the_runs": "A run of rough relaxations has up to four, with the time of all and the steps of the longest.", "run_times": ["rough r²SCAN relaxations of a search, in our DFT code, 43 runs (168 atoms): 63 to 2,633 s each on 4 vCPUs (AMD EPYC, AMD EPYC 9755, Intel Xeon).", "relaxations with a learned potential, and not DFT (168 atoms): 7 s on one shared H100.", "r²SCAN relaxation and single point, in our DFT code, 6 runs (168 atoms): 206 to 601 s each on 8 vCPUs (AMD EPYC, AMD EPYC 9755, Intel Xeon).", "single points in HSE06, DD-PBE0, HISS, with the search for lower states, in our DFT code, 3 runs (168 atoms): 43 to 55 s each on one H100.", "HSE06 relaxation and single point, in our DFT code, 3 runs (168 atoms): 25 to 29 s each on one H100.", "r²SCAN force constants by finite differences, in our DFT code, 4 runs (168 atoms): 182 to 249 s each on 8 vCPUs (AMD EPYC, AMD EPYC 9755).", "the molecule Cl₂ in each method, with its modes, in our DFT code (2 atoms): 154 s on 8 vCPUs (AMD EPYC 9755).", "the molecule O₂ in each method, in our DFT code (2 atoms): 246 s on 8 vCPUs (AMD EPYC).", "single points in HSE06, DD-PBE0, HISS, with the search for lower states, in our DFT code (168 atoms): 52 s on one H200.", "HSE06 relaxation and single point, in our DFT code (168 atoms): 20 s on one H200.", "single points in r²SCAN, HSE06, DD-PBE0, HISS, with the search for lower states, in our DFT code (168 atoms): 125 s on one H200.", "single points in HSE06, with the search for lower states, in our DFT code (168 atoms): 38 s on one H200."]}